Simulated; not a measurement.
{"fragment": "CH", "formula": "CH", "covered_by": "Al(CH3)*, 5 in the cell, or 5.3 a nm²", "face": "NiAl(110)", "about": "Part of a network of reactions for the thermal atomic layer deposition of NiAl on itself. The slab was cut from the crystal at rev-vdW-DF2's lattice (a = 2.881 Å), and is 6.2 Å thick, with its lowest 50% of atoms held and Al and Ni outermost. In rev-vdW-DF2 it had the lowest surface energy of 8 endings of 5 low-index faces that aren't polar, each in its smallest cell, at chemical potentials midway between those of the film's equilibria with its two neighbouring solids. In rev-vdW-DF2's tests of this slab with Cl, CO and an adatom, a finer k-mesh than the energies' moved an energy of adsorption by up to 0.02 eV (1.2%), a wider cell (where the site was the same) by 0.01 eV (1.1%), and more held layers by 0.04 eV (2.9%), where the percentages are of those energies' mean size.", "method": "Plane-wave PAW DFT in our DFT code. rev-vdW-DF2 made the structures and vibrations, from starts that learned potentials proposed, and r²SCAN+rVV10, optB88-vdW and RPBE are single points on those structures. optB88-vdW is close kin to rev-vdW-DF2, so their agreement shows little. RPBE has no dispersion, so it binds large fragments too weakly, to the slab and to each other. A star marks what is adsorbed. Energies are electronic, with no zero-point energy unless they say so. PET-MAD ran with D3 dispersion. The slab is Al32Ni32, with its lowest 32 atoms held, in a cell of 0.94 nm² by 25 Å, with a dipole correction. Its k-mesh is 2×2 shifted for structures and 3×3 for energies, which are extrapolated from a Gaussian smearing of 0.2 eV. Each energy had a search for lower electronic states. rev-vdW-DF2's also tested for a magnet, and the other methods have spin only where it found one. In a bond or a structure the slab's atoms are marked (s) and the layer's (l), and z is from the slab's highest atom under the layer alone. Atoms count as bonded within 1.22 times the sum of their covalent radii plus 0.1 Å, and hollows of different stacking aren't told apart. Wavenumbers are with the slab held still, so by the reduced mass the stretch of a bond to one of its atoms is too low, by up to about half where that atom is much the lighter. The layer is held still too, so the stretch of a heavy atom's bond to one of its light atoms can be several times too low. The layer's copies are spectators, and whatever the equation names is added to them. Every structure has that same count, which stay whole on the slab but are arranged anew, and its energy is taken against the layer alone, as its own search arranged it, which needn't be the lowest way. What is added can squeeze the spectators into the rest of a small cell, which can cost more than on a wide face at this coverage. Only a metal atom that is added, bare or in a complex, may bond to spectators, and not if one of its ligands is their like. Any other bond to one counts as another species, and so as another step. Whether such a layer would form, or last at a process's temperature, isn't tested here.", "the_layer_alone_in_rev-vdW-DF2": {"copies_by_their_bonds": {"Al to 2 Al and 2 Ni": 5}, "contacts_of_bonding_length_between_copies": {"Al–Al": 2}}, "known_errors": ["Against 9 binding energies of H, O and small molecules on Ru, Rh and Ir, derived from measurements, the mean absolute error was 0.33 eV (29% of the mean size) in rev-vdW-DF2, 0.49 (43%) in r²SCAN+rVV10, 0.33 (29%) in optB88-vdW and 0.29 (25%) in RPBE. In rev-vdW-DF2, all of them were too strong. RPBE's error is mostly that of NH₃ and two alkanes, which it binds too weakly or not at all. In rev-vdW-DF2, 7 differences between them of over 0.2 eV (0.61 on average) were 25% off, and 100% had the right sign. So rev-vdW-DF2 missed our pass mark (0.2 eV and 25%, with differences under 50% off and 85% right in sign). Trends between faces are barely tested. No measured case had a halogen, a precursor or a large ligand, or was on Mo or a compound.", "That check is of clean faces. Among spectators only two values were checked, water's binding among O on Ru and CO's barrier to burning among O on Rh (with 0.44 of a layer, against the measured 0.5), and the mean absolute error was 0.18 eV (20% of the mean size) in rev-vdW-DF2, 0.33 (37%) in r²SCAN+rVV10, 0.18 (21%) in optB88-vdW and 0.27 (30%) in RPBE. These are too few for a pass.", "A lower arrangement may exist. A fragment that is no step's reactant has seldom had such a start.", "Of 161 random states and tops on covered faces, a search twice as long from another seed found one lower by over 0.1 eV for 29 (18%), by 1.12 eV at most, and only a higher one for 25. It found one for 1 of the 2 that had none.", "In 14 random cases with no spin in the narrower cells, VASP's r²SCAN+rVV10 gave the saddles' heights over their two ends within 0.008 eV of this program's on average (1.0% of their mean size), and 0.04 eV at worst."], "search": "The learned potential PET-MAD relaxed 72 starts, and then 32 changes to the lowest. Some were set aside, as it bonded to a spectator (27 starts); a spectator broke up (16 starts). Another learned potential relaxed the lowest again. DFT relaxed 3 of the proposed structures.", "reaction": "CH4(g) → CH* + 1.5 H2(g)", "its_energy_eV": {"covered": {"rev-vdW-DF2": 1.49, "r²SCAN+rVV10": 1.57, "optB88-vdW": 1.49, "RPBE": 1.95, "range": "0.46 eV, 28% of their mean size (0.08 eV without RPBE)", "signs": "agree"}, "clean": {"rev-vdW-DF2": 1.44, "r²SCAN+rVV10": 1.49, "optB88-vdW": 1.44, "RPBE": 1.81}}, "rise_from_the_clean_face_eV": {"rev-vdW-DF2": 0.05, "r²SCAN+rVV10": 0.09, "optB88-vdW": 0.05, "RPBE": 0.14, "range": "0.09 eV, of values near zero (0.04 eV without RPBE)", "signs": "agree"}, "in_rev-vdW-DF2": {"bonded": "C to 2 Al and 2 Ni", "bonded_on_the_clean_face": "C to 2 Al and 2 Ni", "bonds_to_the_slab_Å": {"C1–Ni(s)": [1.98, 1.98], "C1–Al(s)": [2.08, 2.08]}, "own_bonds_Å": {"C1–H2": 1.1}, "bader_charge_e": -1.45, "bader_charges_e": {"C1": -1.46, "H2": 0.01}, "work_function_eV": {"the_layer_alone": 4.17, "with_it": 4.13}, "wavenumbers_cm-1": "422 447 489 710 810 2929", "to_the_nearest_spectators_Å": ["C1–Al(l) 3.11", "C1–Al(l) 4.15", "C1–Al(l) 4.20"], "structure_Å": "C1 0.00 0.00 0.85; H2 0.05 0.09 1.95; Al(s) -1.53 1.07 -0.07; Al(s) 1.53 -1.08 -0.06; Ni(s) 1.01 1.38 -0.15; Ni(s) -1.02 -1.38 -0.14; Al(l) -1.65 -2.46 1.80; Al(l) -3.44 2.14 1.73; Al(l) 3.50 -2.15 1.73"}, "run_times": ["a search for a fragment's layers with the learned potential PET-MAD (119 atoms): 1,716 s on 16 vCPUs (AMD EPYC).", "anneals by molecular dynamics, and relaxations with a learned potential, and not DFT (89 atoms): 105 s on one shared H100.", "relaxations with a learned potential, and not DFT, 2 runs (89 to 91 atoms): 1 s each on one shared H100.", "rev-vdW-DF2 relaxation of a slab in our DFT code, 8 runs (89 to 91 atoms): 100 to 242 s each on 16 vCPUs (AMD EPYC, Intel Xeon).", "rev-vdW-DF2 single point on a slab in our DFT code, with a search for lower electronic states, 3 runs (89 to 91 atoms): 42 to 371 s each on 16 vCPUs (AMD EPYC, Intel Xeon).", "a search for a fragment's poses with the learned potential PET-MAD (66 atoms): 108 s on 16 vCPUs (AMD EPYC).", "a search for a fragment's poses among spectators with the learned potential PET-MAD (91 atoms): 381 s on 16 vCPUs (AMD EPYC).", "r²SCAN+rVV10 single point on a slab in our DFT code, with a search for lower electronic states, 2 runs (89 to 91 atoms): 118 to 125 s each on 16 vCPUs (AMD EPYC).", "optB88-vdW single point on a slab in our DFT code, with a search for lower electronic states, 2 runs (89 to 91 atoms): 27 to 50 s each on 16 vCPUs (AMD EPYC).", "RPBE single point on a slab in our DFT code, with a search for lower electronic states, 2 runs (89 to 91 atoms): 21 to 22 s each on 16 vCPUs (AMD EPYC).", "rev-vdW-DF2 force constants of an adsorbate by finite differences in our DFT code (91 atoms): 146 s on 16 vCPUs (AMD EPYC)."]}